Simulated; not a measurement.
{"formula": "K2Hg3Sn2S8", "space_group": "Aea2", "property": "the gap in a hybrid whose exact exchange follows the crystal's screening at every distance", "method": {"name": "a range-separated dielectric-dependent hybrid, starting from the crystal as relaxed in r²SCAN+rVV10", "program": "dft", "run_in": "DD-RSH-CAM with spin–orbit coupling", "in_general": "DD-RSH-CAM (Chen et al., 2018, Phys. Rev. Materials 2, 073803) has full exact exchange at short range, and at long range a share 1/ε∞, by r²SCAN. Elements beyond Ni bring spin–orbit coupling, except beside some lanthanides. Zero-point motion is omitted. On 37 semiconductors without O or Cu, at measured cells, its mean error was 0.16 eV, and plain HSE06's 0.22. Many oxides' gaps are 0.5 to 1 eV too wide. The DFT code gives the permittivity, the screening and the levels. Our own scripts fit the range, and find the band edges, taking levels between the k-mesh's points from a like hybrid of shorter range."}, "structure": {"cell": {"a": 19.596, "b": 9.959, "c": 8.32}, "sites": [["K", "8b", 0.1203, 0.213, 0], ["Hg", "4a", 0, 0, 0.3497], ["Hg", "8b", 0.2448, 0.4648, 0.1837], ["Sn", "8b", 0.1315, 0.2188, 0.5017], ["S", "8b", 0.0275, 0.2308, 0.3432], ["S", "8b", 0.124, 0.0163, 0.6608], ["S", "8b", 0.1331, 0.4212, 0.6614], ["S", "8b", 0.2308, 0.2158, 0.343]], "relaxed_in": "r²SCAN+rVV10", "starting_structure": "a measured one from the Crystallography Open Database"}, "values": {"band_gap_by_DD-RSH-CAM_in_eV": 2.8, "excess_of_the_least_direct_gap_over_the_band_gap_by_DD-RSH-CAM_in_eV": 0.76, "electronic_permittivity_by_r²SCAN": 5.12, "inverse_range_of_the_screening_in_Å⁻¹": 1.2}, "notes_on_the_results": {"notes": ["The DFT code calculated the crystal as relaxed in r²SCAN+rVV10, with no atom moved, and made its orbitals self-consistent in the dielectric-dependent hybrid DD-RSH-CAM. Here its share of exact exchange falls from 100% at short range to 19.5% at long range, and the rest is PBE's. The share is half way down when two electrons are 0.40 Å apart.", "The share at long range is the inverse of the electronic permittivity, which by perturbation theory in r²SCAN is 5.12, the mean of the principal values 4.44, 5.38 and 5.55.", "The inverse range, μ = 1.20 Å⁻¹, is fitted to the screening, as calculated at 1852 wavevectors in the random-phase approximation on r²SCAN's bands.", "Band gap in DD-RSH-CAM, with spin–orbit coupling: 2.80 eV, indirect, from the zone-boundary point k = (0, 1, 0) to Γ. The least direct gap is 3.56 eV, at Γ. Without the coupling the band gap is 2.81 eV. The change that the coupling makes was found on a coarser k-mesh. Here k is in the reciprocal axes of the conventional cell."]}, "run_times": {"this_calculation": ["r²SCAN DFPT permittivity and Born charges with their ground state (30 atoms, 24 k-points, further k-points of its own for the field's response): 1.9 min on 16 vCPUs (AMD EPYC).", "RPA@r²SCAN dielectric matrix at one q-point with its ground state (30 atoms, 2 k-points, 3,387 empty bands, 100 eV screening cutoff): 7.1 min on 16 vCPUs (AMD EPYC).", "DD-RSH-CAM single point, 2 runs (30 atoms): 92 s (9 k-points) and 4.5 min (16 k-points) on 32 vCPUs.", "DD-RSH-CAM's screened stand-in single point with band energies, 2 runs (30 atoms): 4.0 min (9 k-points, bands at 6 k-points) and 4.4 min (16 k-points, bands at 4 k-points) on 32 vCPUs (AMD EPYC).", "r²SCAN+SOC single point with band energies (30 atoms, 9 k-points, with a search for the band edges over many further k-points): 56 s on 16 vCPUs (AMD EPYC).", "DD-RSH-CAM+SOC single point (30 atoms, 9 k-points): 19 min on 32 vCPUs (AMD EPYC).", "DD-RSH-CAM's screened stand-in+SOC single point with band energies (30 atoms, 9 k-points, bands at 1 k-point): 58 min on 8 vCPUs (AMD EPYC).", "Together these used 28 vCPU-hours."]}}